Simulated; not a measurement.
{"formula": "Cs2GaNpBr6", "space_group": "C2/m", "property": "relaxed structure and formation energy", "method": {"name": "r²SCAN+U (U = 1 eV on Np)", "program": "dft", "known_error": "On 18 oxides and halides of Np and Pu in our tests, each left out of the fit of its elements' energies, it missed measured formation enthalpies by 0.04 eV per atom on average, but, partly against estimated enthalpies, it put some halides 0.05 to 0.27 too low."}, "notes": ["A learned potential took the relaxation's first steps, and DFT finished it. No distortion of lower symmetry was looked for, except any that an order of spins or orbitals brings, so the crystal may be unstable against one.", "The values with spin–orbit coupling rest on a further run, with no atom moved and the spins started along c. All the others leave it out.", "The hull is built from a list of measured and predicted phases of these elements, in the same method. Most of those were relaxed by a learned potential and then loosely by DFT, which in a few left the potential's cell as it was.", "The energies of the metals with a U, and of O₂, F₂ and Cl₂, each have a shift that is fitted to measured formation enthalpies.", "In our tests on halides, partly against estimated enthalpies, the method favoured trivalent Np too much, by up to 0.25 eV per atom, which bears on the energy above the hull.", "A label such as Br1 counts that element's sites, in the structure's order.", "Our list of phases has no other structure of this formula, so none was compared.", "The moments on neptunium are the spins alone, without the orbital moment, which opposes the spin and is usually as large or larger. The real moments on neptunium, and their order, may be quite different, or they may vanish.", "Neptunium has no stable isotope, so this crystal is radioactive.", "The formation energy isn't corrected for spin–orbit coupling.", "In our tests on NpO₂ and PuO₂, the gap in r²SCAN+U was 0.9 to 1.4 eV too narrow (against the measured gaps in McCleskey et al., J. Appl. Phys. 113, 013515, 2013).", "r²SCAN+U can choose the wrong magnetic order, or give one to a crystal that really has none."], "caution": "Some of these results are doubtful; see the notes after them.", "structure": {"cell": {"a": 14.379, "b": 8.144, "c": 8.478, "beta": 125.95}, "sites": [["Cs", "4i", 0.2542, 0, 0.7608], ["Ga", "2a", 0, 0, 0], ["Np", "2d", 0, 0.5, 0.5], ["Br", "4i", 0.2568, 0, 0.3312], ["Br", "8j", 0.0427, 0.2537, 0.7823]], "relaxed_in": "r²SCAN+U (U = 1 eV on Np)", "before_relaxation": {"source": "a calculated one from the Alexandria database", "space_group": "Immm", "cell": {"a": 8.354, "b": 8.4, "c": 11.859}, "sites": [["Cs", "4i", 0, 0, 0.2432], ["Ga", "2b", 0, 0.5, 0.5], ["Np", "2d", 0.5, 0, 0.5], ["Br", "4j", 0.5, 0, 0.2572], ["Br", "8n", 0.241, 0.255, 0]]}}, "values": {"formation_energy_eV_per_atom": -1.738, "energy_above_hull_meV_per_atom": 56, "band_gap_eV": 2.55, "gap_is_direct": false, "least_direct_gap_eV": 2.62, "density_g_per_cm3": 4.35, "volume_Å3_per_atom": 40.19, "magnetic_order": "ferromagnetic", "kind_of_order_is_decided_in_this_method": false, "net_moment_μB_per_formula_unit": 4.0, "band_gap_with_spin_orbit_eV": 2.53, "dimensions_of_bonding": 3, "is_polar": false, "nearest_neighbours_Å": {"Np–Br": 2.9, "Ga–Br": 3.06, "Cs–Br": 3.66}, "neighbours": {"Cs": "11 Br at 3.66 to 4.54 Å [1 more Br at 4.81 Å]", "Ga": "6 Br at 3.06 Å [GaBr₆ octahedron, angles 85 to 95°]", "Np": "6 Br at 2.90 Å [NpBr₆ octahedron]", "Br1": "1 Np at 2.90 Å, 1 Ga at 3.06 Å and 3 Cs (1 at 3.66 and 2 at 4.13 Å)", "Br2": "1 Np at 2.90 Å, 1 Ga at 3.06 Å and 4 Cs (2 at 3.77 to 3.78 and 2 at 4.51 to 4.54 Å)"}, "lowest_mixture_of_other_formulas": [{"formula": "Cs2NpBr5", "space_group": "Pnma", "share_of_atoms": 0.6, "formation_energy_eV_per_atom": -2.06, "structure_is_by_analogy": true}, {"formula": "CsGaBr3", "space_group": "P2_1/c", "share_of_atoms": 0.25, "formation_energy_eV_per_atom": -1.442, "structure_is_by_analogy": true}, {"formula": "NpBr3", "space_group": "P6_3/m", "share_of_atoms": 0.1, "formation_energy_eV_per_atom": -1.975, "structure_is_by_analogy": true}, {"formula": "Ga", "share_of_atoms": 0.05}], "energy_above_that_mixture_meV_per_atom": 56}, "notes_on_the_results": {"notes": ["Another state ties with parallel spins, which are shown by convention.", "The crystal's relaxation moved far from the starting structure.", "The crystal's relaxation began in space group Immm with 10 atoms in the primitive cell, and didn't keep that symmetry.", "Through its 6 Br, Ga shares corners with 6 Np. Through its 6 Br, Np shares corners with 6 Ga. That count leaves out Cs.", "The formation energy is relative to bcc Cs, α-Ga, Np's fitted energy and solid Br₂.", "The magnetic order is undecided, since the lowest states are too close to rank with confidence. The spins lie 8.1 Å or more apart and hardly couple, so they would be paramagnetic at all but the lowest temperatures.", "The gap depends on the order: in r²SCAN+U and on the same k-points, another state, with opposed spins and no net moment, has a gap that is 0.12 eV wider.", "Occupations of the f shells' natural orbitals, out of 1 for each spin, with U = 1 eV on Np: Np, majority 1.00 × 4, 0.04 × 2, 0.01 and minority 0.04 × 2, 0.03, 0.01 × 3, 0.00. These 5f orbitals are found without spin–orbit coupling, which would mix them, so the real states are combinations of them.", "The electrons with a U may settle in several states, and this is the lowest that a search found in this cell. The orbitals with a U have less symmetry than the starting structure, and the atoms were free to follow. An order of f orbitals can distort a crystal far more here than it really does.", "The band gap is indirect, from the zone-boundary point k = (0, 0, 0.5) to the zone-boundary point k = (0.5, 0.5, −0.5). Both edges of the gap belong to the majority spin. The least direct gap within one spin lies at the zone-boundary point k = (0, 0, 0.5). Here k is in the reciprocal axes of the conventional cell."]}, "run_times": {"relaxation_and_ground_state": ["The learned potential PET-OMat, first guess at the structure, which DFT may not use (10 atoms): 7 s on 4 vCPUs (AMD EPYC).", "r²SCAN+U single point, 15 runs (spin-polarised): from 27 s (10 atoms, 16 k-points, light settings) to 97 s (10 atoms, 24 k-points) on 4 vCPUs (Intel Xeon), summing to 12 min.", "r²SCAN+U single point, 6 runs (20 atoms, spin-polarised, light settings): from 11 s (15 k-points) to 22 s (16 k-points) on 16 vCPUs (Intel Xeon), summing to 1.8 min.", "r²SCAN+U search for the lowest filling of the orbitals, 3 runs (10 atoms, spin-polarised, light settings): from 35 s (2×2×2 k-mesh) to 86 s (6 k-points) on 4 vCPUs (Intel Xeon), summing to 2.7 min.", "r²SCAN+U relaxation, 7 runs (spin-polarised): from 54 s (10 atoms, 120 k-points, 2 steps) to 12 min (10 atoms, 24 k-points, 21 steps) on 16 vCPUs, summing to 22 min.", "r²SCAN+U relaxation (20 atoms, 64 k-points, spin-polarised, 8 steps): 12 min on 32 vCPUs (Intel Xeon).", "r²SCAN+U relaxation, with its SCF unconverged, 2 runs (spin-polarised): 2.9 min (20 atoms, 64 k-points, 1 step) and 4.5 min (10 atoms, 24 k-points, 11 steps) on 16 vCPUs (Intel Xeon).", "r²SCAN+U single point with band energies, 2 runs (10 atoms, 120 k-points, spin-polarised): 46 s (bands at 39 k-points) and 54 s (bands at 74 k-points) on 16 vCPUs (Intel Xeon).", "r²SCAN+U single point with band energies (10 atoms, 16 k-points, bands at 11 k-points, spin-polarised): 61 s on 4 vCPUs (Intel Xeon).", "r²SCAN+U+SOC single point with band energies (10 atoms, 16 k-points, bands at 11 k-points): 2.4 min on 16 vCPUs (Intel Xeon).", "Together these used 17 vCPU-hours."]}}